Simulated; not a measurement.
{"formula": "La3Al3Ge2", "space_group": "Cmcm", "property": "plasma frequency and Fermi velocity", "method": {"name": "r²SCAN", "program": "The DFT code and BoltzTraP2 26.3.1", "known_error": "In our tests on 28 metals, its plasma frequencies missed the measured ones by 13% in the median and were mostly too high, most of all in the magnets Fe and FeSn, at 1.7 and 2.6 times the measured."}, "notes": ["BoltzTraP2 interpolated the bands from 700 irreducible k-points. The sums over the Fermi surface are at 300 K, without spin–orbit coupling. The plasma frequency is Drude's, unscreened. All electrons are taken to have one mean free path λ, which isn't calculated. Correlations that make electrons heavier are left out."], "structure": {"cell": {"a": 4.206, "b": 11.803, "c": 16.437}, "sites": [["La", "4c", 0, 0.0551, 0.25], ["La", "8f", 0, 0.3492, 0.0898], ["Al", "4c", 0, 0.7828, 0.25], ["Al", "8f", 0, 0.0648, 0.0595], ["Ge", "8f", 0, 0.3556, 0.6203]], "relaxed_in": "r²SCAN", "starting_structure": "a calculated one from the Alexandria database"}, "values": {"plasma_frequency_eV": 2.54, "rms_fermi_velocity_1e5_m_per_s": 3.3, "resistivity_times_mean_free_path_1e-16_ohm_m2": 26.9, "lowest_plasma_frequency_eV": 2.43, "highest_plasma_frequency_eV": 2.66, "resistivity_times_mean_free_path_along_best_axis_1e-16_ohm_m2": 25.8, "resistivity_times_mean_free_path_along_worst_axis_1e-16_ohm_m2": 29.3}, "ground_state": {"method": "r²SCAN", "program": "dft", "energy_above_hull_meV_per_atom": 68, "magnetic_order": "none"}, "notes_on_the_results": {"notes": ["The plasma frequency is 2.66 eV along a, 2.54 along c and 2.43 along b, with a root mean square of 2.54. On their own k-mesh, these sums have 0.58 states per eV and atom at the Fermi level.", "The resistivity times λ is 25.8 × 10⁻¹⁶ Ω m² along a, 25.9 along c and 29.3 along b, with a harmonic mean of 26.9."]}, "run_times": {"this_property": ["r²SCAN single point with band energies, 7 runs (16 atoms, 120 k-points): from 8 s (bands at 50 k-points) to 58 s (bands at 700 k-points) on 16 vCPUs (AMD EPYC), summing to 4.1 min.", "BoltzTraP2, band interpolation and Boltzmann transport, 4 runs (16 atoms, 9 bands): from 2 s (50 irreducible k-points) to 5 s (700 irreducible k-points) on 4 vCPUs, summing to 12 s.", "Together these used 66 vCPU-minutes."]}}